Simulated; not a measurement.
{"formula": "Ac2HgO2S2", "space_group": "P-3m1", "property": "relaxed structure and formation energy", "method": {"name": "r²SCAN+rVV10", "program": "dft", "known_error": "On compounds with a large volume per atom in our tests, it missed measured formation enthalpies by 0.06 eV per atom and volumes by 1.7% on average."}, "notes": ["A learned potential took the relaxation's first steps, and DFT finished it. No distortion of lower symmetry was looked for, except any that an order of spins or orbitals brings, so the crystal may be unstable against one.", "The values with spin–orbit coupling rest on a further run, with no atom moved. All the others leave it out.", "The hull is built from a list of measured and predicted phases of these elements, in the same method. Most of those were relaxed by a learned potential and then loosely by DFT, which in a few left the potential's cell as it was.", "Our list of phases has no other structure of this formula, so none was compared.", "Actinium has no stable isotope, so this crystal is radioactive.", "The gap in r²SCAN+rVV10 is typically 20 to 30% too narrow, by our tests."], "values": {"formation_energy_eV_per_atom": -2.432, "energy_above_hull_meV_per_atom": 103, "cohesive_energy_eV_per_atom": 5.33, "band_gap_eV": 2.1, "gap_is_direct": true, "least_direct_gap_eV": 2.1, "density_g_per_cm3": 6.97, "volume_Å3_per_atom": 25.56, "magnetic_order": "none", "formation_energy_with_spin_orbit_eV_per_atom": -2.435, "band_gap_with_spin_orbit_eV": 2.01, "least_direct_gap_with_spin_orbit_eV": 2.01, "dimensions_of_bonding": 3, "is_polar": false, "nearest_neighbours_Å": {"Hg–S": 2.29, "Ac–O": 2.49}, "neighbours": {"Hg": "2 S at 2.29 Å (180° apart)", "Ac": "4 O (1 at 2.49 and 3 at 2.54 Å) and 3 S at 3.08 Å", "O": "4 Ac (1 at 2.49 and 3 at 2.54 Å)", "S": "1 Hg at 2.29 Å and 3 Ac at 3.08 Å"}, "shortest_distances_of_other_pairs_Å": {"Ac–Ac": 4.0}, "lowest_mixture_of_other_formulas": [{"formula": "Ac2O2S", "space_group": "P-3m1", "share_of_atoms": 0.714, "formation_energy_eV_per_atom": -3.452, "structure_is_by_analogy": true}, {"formula": "HgS", "space_group": "P3_221", "share_of_atoms": 0.286, "formation_energy_eV_per_atom": -0.242, "structure_is_from": "the Materials Project"}], "energy_above_that_mixture_meV_per_atom": 103}, "structure": {"cell": {"a": 4.242, "c": 11.482}, "sites": [["Hg", "1a", 0, 0, 0], ["Ac", "2d", "1/3", "2/3", 0.3624], ["O", "2d", "1/3", "2/3", 0.5792], ["S", "2c", 0, 0, 0.1994]], "relaxed_in": "r²SCAN+rVV10", "before_relaxation": {"source": "a calculated one from the Alexandria database", "space_group": "P-3m1", "cell": {"a": 4.293, "c": 11.512}, "sites": [["Hg", "1a", 0, 0, 0], ["Ac", "2d", "1/3", "2/3", 0.363], ["O", "2d", "1/3", "2/3", 0.5791], ["S", "2c", 0, 0, 0.2017]]}}, "notes_on_the_results": {"notes": ["Through its 4 O and 3 S, Ac shares edges with 9 Ac. That count leaves out Hg.", "The formation energy is relative to solid Hg, fcc Ac, O₂ molecules and orthorhombic S₈.", "No moments survive from a start with parallel spins.", "The band gap is direct, at Γ."]}, "run_times": {"relaxation_and_ground_state": ["The learned potential PET-MAD, first guess at the structure, which DFT may not use (7 atoms): 11 s on 4 vCPUs (AMD EPYC).", "r²SCAN+rVV10 single point, 3 runs (7 atoms): from 15 s (50 k-points) to 38 s (54 k-points, spin-polarised) on 4 vCPUs (Intel Xeon), summing to 73 s.", "r²SCAN+rVV10 relaxation (7 atoms, 54 k-points, 8 steps): 1.8 min on 4 vCPUs (Intel Xeon).", "r²SCAN+rVV10 single point with band energies, 2 runs (7 atoms, 54 k-points): 16 s (bands at 57 k-points) and 16 s (bands at 4 k-points) on 4 vCPUs (Intel Xeon).", "r²SCAN+rVV10+SOC single point with band energies (7 atoms, 50 k-points, bands at 7 k-points): 50 s on 4 vCPUs (Intel Xeon).", "Together these used 18 vCPU-minutes."]}}